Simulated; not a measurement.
{"formula": "GdN", "space_group": "Fm-3m", "property": "relaxed structure and ground state", "method": {"name": "PBE", "program": "dft", "in_general": "The crystal is relaxed with density functional theory in a plane-wave PAW code, using PBE, a GGA functional, with spin. DFT starts from a learned potential's guess (PET-MAD or PET-OMat) where that lies near the starting structure, and from the starting structure too where the guess goes far. A few collinear magnetic orders are tried wherever a moment survives, and the relaxation keeps the starting symmetry unless such an order lowers it. All this is at 0 K, for perfectly ordered crystals, without zero-point energy, spin–orbit coupling, a Hubbard U or long-range dispersion forces."}, "values": {"volume_Å3_per_atom": 15.48, "density_g_per_cm3": 9.19, "formation_energy_eV_per_atom": -1.555, "band_gap_eV": 0.0, "magnetic_order": "ferromagnetic", "net_spin_moment_μB_per_formula_unit": 7.0, "largest_atomic_spin_moment_μB": 6.86}, "structure": {"cell": {"a": 4.984}, "sites": [["Gd", "4a", 0, 0, 0], ["N", "4b", 0.5, 0.5, 0.5]], "relaxed_in": "PBE", "starting_structure": "a measured one from the Crystallography Open Database", "before_relaxation": {"space_group": "Fm-3m", "cell": {"a": 4.999}, "sites": [["Gd", "4a", 0, 0, 0], ["N", "4b", 0.5, 0.5, 0.5]]}}, "measured": ["Measured at an unlisted temperature: a = 4.999 Å (Wyckoff, Crystal Structures, volume 1, 1963; COD 9008638). The relaxed volume is 0.9% smaller."], "notes_on_the_results": {"notes": ["Relaxed GdN: space group Fm-3m, 2 atoms in the primitive cell, 15.48 Å³ per atom, 9.19 g/cm³", "Neighbours: Gd has 6 N at 2.49 Å and 12 Gd at 3.52 Å [GdN₆ octahedron]. N has 6 Gd at 2.49 Å.", "Formation energy: −1.555 eV per atom, from hcp Gd (space group P6_3/mmc, antiferromagnetic in PBE, unlike the real metal) and N₂ molecules.", "Magnetism: ferromagnetic, with a net moment of 7.00 μB per formula unit (μ₀M = 2.636 T). The pairs that N bridges at over 140° are Gd–N–Gd at 4.98 Å (180°). The moments within atomic spheres, whose radii are about 0.4 of each atom's shortest bond and so grow with it, are Gd 6.86, N −0.09 μB.", "This is the lowest state found from five collinear starts. On the structure relaxed from parallel spins, rougher runs with fewer k-points give the states these energies in meV per Gd, by the share of Gd–Gd pairs that are opposed: parallel, 0; 1/3 at 3.52 Å and 1/3 at 4.98 Å, +4.9; 2/3 at 3.52 Å and none at 4.98 Å, +5.8; 2/3 at 3.52 Å and 1/3 at 4.98 Å, +8.0; half at 3.52 Å and all at 4.98 Å, +8.9. With each relaxed and with the full k-points, the best other state of short period lies 5.1 meV per Gd higher. An order that turns over less often, as with two layers up and two down, or unevenly, as with one spin in four, lies closer to parallel spins, at +4.4 meV per Gd with the full k-points, but isn't counted as the best other state.", "Band gap (PBE): none, as the valence and conduction bands overlap, by at least 0.51 eV. The density of states at the Fermi level, averaged over about 0.1 eV, is 0.04 per eV per atom. Its spin polarisation is 100%, in favour of the majority spin. It is a half-metal: the minority spin has a gap of 1.06 eV, with the Fermi level 0.90 eV above the gap's lower edge."]}, "run_times": {"this_calculation": ["PBE single point, 6 runs (spin-polarised): from 1 s (2 atoms, 7×7×7 k-mesh) to 7 s (8 atoms, 432 k-points, light settings) on 4 vCPUs (AMD EPYC), summing to 25 s.", "PBE single point (8 atoms, 2,048 k-points, spin-polarised): 16 s on 16 vCPUs (AMD EPYC).", "PBE relaxation, 3 runs (2 atoms, spin-polarised): from 7 s (19×19×19 k-mesh, 2 steps) to 13 s (8,192 k-points, 4 steps) on 4 vCPUs (AMD EPYC), summing to 29 s.", "PBE relaxation, 2 runs (spin-polarised, 5 steps): 28 s (4 atoms, 4,096 k-points) and 53 s (8 atoms, 2,048 k-points) on 16 vCPUs (AMD EPYC).", "PBE single point with band energies, 5 runs (2 atoms, 8,192 k-points, spin-polarised): from 5 s (bands at 8 k-points) to 8 s (bands at 693 k-points) on 4 vCPUs (AMD EPYC), summing to 31 s.", "Together these used 32 vCPU-minutes."]}}